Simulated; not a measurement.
{"formula": "CaAgO2", "space_group": "Cmme", "property": "orbital make-up of the electronic states", "method": {"name": "r²SCAN, with Löwdin's projections of the states", "program": "our DFT code", "known_error": "In our tests on 61 crystals, our DFT code and VASP agreed within 0.05 eV on a centre and 1 point on a share nine times in ten, but another choice of orbitals often changes a share by 10 to 60% of itself, and typically moves a centre by 0.1 eV, or by 0.3 for an early metal's d and 0.7 for a metal's p."}, "notes": ["Our DFT code projects the states on free atoms' orbitals, made orthogonal by Löwdin's method, and our own script averages over energy, so counts and shares are approximate.", "A shell's centre is the mean energy of the middle 80% of its filled states, over all its element's atoms, and its marks are the means around their 10% and 90% points. Its count includes its share of the bonds, so a formally empty shell has one too.", "What a shell has below the lowest energy that is counted, as in the 2s bands of N, O and F, is left out, so its count can be short.", "Energies are from the Fermi level, and states are counted down to −12 eV. A shell may have gaps between its marks, so its centre is a mean and needn't be a level. Weight in a distant band can pull a mark far out, and the centre too.", "Densities of states are of both spins, and are converged to about 5%, except beside narrow peaks and in dips. Those at the Fermi level are averaged over about 0.1 eV, so beside a steep edge they take in its tail.", "The rest of the states lies in shells that aren't named, such as most elements' outer s, or in no orbital, as between the atoms. Most metals' empty p shells aren't projected on, so their neighbours' counts and shares take in part of that weight.", "The empty d shell of Ca is projected on for the shares, and not for the counts.", "The d shell of Ca is wide enough to take in part of the neighbours' states, so its weight at the Fermi level can be too high."], "caution": "The crystal's structure or ground state is in some doubt; see the notes after the results.", "structure": {"cell": {"a": 6.842, "b": 9.106, "c": 3.406}, "sites": [["Ag", "4e", 0.25, 0.25, 0], ["Ca", "4d", 0, 0, 0.5], ["O", "4a", 0.25, 0, 0], ["O", "4g", 0, 0.25, 0.3654]], "relaxed_in": "r²SCAN", "starting_structure": "a calculated one from the Materials Project"}, "values": {"filled_shells": {"Ag 4d": {"electrons_per_atom": 9.5, "centre_eV": -4.04, "lower_mark_eV": -5.7, "upper_mark_eV": -1.9}, "O 2p": {"electrons_per_atom": 5.2, "centre_eV": -3.17, "lower_mark_eV": -5.5, "upper_mark_eV": -1.5}}, "states_at_the_fermi_level_per_eV_per_atom": 0.18, "mean_states_per_eV_per_atom_in_ranges_from_the_fermi_level": {"−1.5 to 0 eV": 0.2, "−0.3 to 0 eV": 0.15, "0 to 0.3 eV": 0.25, "0 to 1.5 eV": 0.17}, "shares_at_the_fermi_level_percent": {"O 2p": 56, "Ag 4d": 37, "Ca 3d": 1, "the rest": 6}, "states_at_the_fermi_level_per_eV_per_atom_of_its_element": {"Ag 4d": 0.27, "Ca 3d": 0.008, "O 2p": 0.2}}, "ground_state": {"method": "r²SCAN", "program": "our DFT code", "energy_above_hull_meV_per_atom": 6, "magnetic_order": "none"}, "notes_on_the_results": {"notes": ["Within 1.5 eV of the Fermi level the density of states, per eV and atom and averaged over about 0.1 eV, is highest (0.68) at the lower end of that range. Within 1.5 eV of the Fermi level it is lowest (0.000) at the upper end of that range.", "The remaining notes are on the crystal's structure and ground state.", "The crystal lies 6 meV per atom above another structure of this formula, one built by analogy with a form of SrAgO₂, in space group C2/m.", "By the formula's charges, there are holes on its Ag or its anions, which r²SCAN may spread too far. So the real crystal may have moments or a gap, as most other salts with such holes do in our calculations."]}, "run_times": {"this_property": ["Our DFT code, r²SCAN single point with density of states, 2 runs (8 atoms, 490 k-points, 2,736-point k-mesh for the density of states): 16 to 22 s each on 16 vCPUs (AMD EPYC).", "Of these, the runs added for the analysis of the shells (methods run: r²SCAN) used 5.9 vCPU-minutes.", "Of these, the runs added for the analysis of the Fermi level (methods run: r²SCAN) used 4.3 vCPU-minutes.", "A calculation may also rest on runs that weren't added for it."]}}